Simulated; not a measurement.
{"formula": "TeSe2", "space_group": "C2", "property": "refractive index and optical absorption", "method": {"name": "r²SCAN+rVV10 by independent particles, moved to HSE06's gap, without excitons, local fields, phonons or spin–orbit coupling", "program": "dft", "known_error": "In our tests on 54 crystals with direct gaps over 1.2 eV, it missed the refractive index measured below the gap by 3% on average, while Abbe numbers were about a quarter too high, and absorption near the edge was often only half the measured."}, "notes": ["Local fields would lower the index and the absorption most for light polarised perpendicular to its chains. If p, d or f levels of Te form a band edge, spin–orbit coupling mixes them, which can shrink the spread between polarisations.", "The onsets share the error of HSE06's gap. In our tests on 150 semiconductors to which it gave 1 to 4 eV, HSE06 missed the measured gap by 0.3 eV on average, and was up to about 1 eV too narrow in ionic ones.", "Coordinates of k are in the reciprocal axes of the conventional cell.", "The remaining notes are on the crystal's structure and ground state.", "Without spin–orbit coupling, a narrow gap in r²SCAN+rVV10 of a compound of Sb, Te, Hg or Tl can be too wide as well as too narrow."], "caution": "Some of these results are doubtful; see the notes after them.", "values": {"refractive_index_at_long_wavelengths": 3.85, "electronic_permittivity": 14.8, "refractive_index_at_589_nm": 4.54, "refractive_index_at_589_nm_by_polarisation": {"along b": 4.09, "at 17° from a": 4.15, "at 19° from c": 5.28}, "birefringence_at_long_wavelengths": 0.815, "birefringence_at_589_nm": 1.187, "abbe_number": null, "onset_of_direct_absorption_at_1_per_μm_eV": 1.26, "onset_above_band_gap_eV": 0.09, "onset_of_direct_absorption_at_10_per_μm_eV": 1.71, "direct_absorption_at_589_nm_per_μm": 27, "efficiency_of_an_ideal_solar_cell_0.5_μm_thick_by_direct_absorption_percent": 29.5}, "structure": {"cell": {"a": 7.596, "b": 4.258, "c": 5.346, "beta": 91.08}, "sites": [["Te", "2a", 0, 0, 0], ["Se", "4c", 0.1157, 0.6172, 0.6599]], "relaxed_in": "r²SCAN+rVV10", "starting_structure": "a calculated one from the Alexandria database"}, "ground_state": {"method": "r²SCAN+rVV10", "program": "dft", "energy_above_hull_meV_per_atom": 0, "magnetic_order": "none"}, "notes_on_the_results": {"notes": ["Every transition is moved up by 0.41 eV, which makes the least direct gap 1.25 eV, as in HSE06. The band gap in HSE06 is 1.17 eV, and without phonons nothing is absorbed between the two.", "The transition across r²SCAN+rVV10's least direct gap, at a point near k = (1, 0.31, −0.5), is allowed: its Kane energy 2|p|²/m is 2.16 eV, as a mean over polarisations. Another strong transition lies only 0.08 eV higher, and isn't counted.", "Some polarisation reaches 1 per μm at 1.25 eV, and at 1.49 eV all of them do, a spread of 0.24 eV. The first polarisation lies at 17° from a and the last at 21° from c, 85° apart.", "Up to 8 eV, the mean ε₂, smoothed by 0.1 eV, has a peak of 27 at 3.0 eV.", "Light of 589 nm lies above the direct gap, so the index there is the real part of a complex one, which we haven't tested and which can change fast with the wavelength. The mean index doesn't rise from 656 nm to 486, where it is 4.95 and 4.60, so it has no Abbe number.", "Sunlight (AM1.5G) offers 41.6 mA/cm² above the band gap of 1.17 eV, of which a film 500 nm thick on a mirror, with no reflection at its front, absorbs 36.8 by direct transitions. With only the radiative loss of a perfect absorber with that gap, a film's efficiency would be 29.5%.", "Spin–orbit coupling, which is left out, narrows the least direct gap by 0.15 eV, and may move the onsets by as much.", "The remaining notes are on the crystal's structure and ground state.", "The crystal's relaxation began in space group P1 with 3 atoms in the primitive cell, and ended within 0.03 Å of the higher symmetry of space group C2."]}, "run_times": {"this_property": ["HSE06 single point with band energies (3 atoms, 180 k-points, bands at 10 k-points): 15 s on 16 vCPUs (AMD EPYC).", "r²SCAN+rVV10 single point with independent-particle optics (3 atoms, 384 k-points, 41 bands, k·p interpolation between the k-points): 47 s on 4 vCPUs (AMD EPYC).", "r²SCAN+rVV10 single point with independent-particle optics (3 atoms, 384 k-points, 1 k-point for the optics, 6 empty bands): 32 s on 4 vCPUs (AMD EPYC).", "Together these used 9.3 vCPU-minutes."]}}